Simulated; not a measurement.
{"material": "amorphous SiO₂/largely crystalline HfO₂ with an oxide layer of 75% U and 25% Be", "family": "dipole layers between amorphous silica and largely crystalline hafnia", "design": {"dopant": "Be", "codopant": "U", "share": 75}, "added_cations_1e14_per_cm2": {"Be": 1.81, "U": 5.44}, "method": "Learned potentials made this structure. NEP89 quenched the two films, and PET-MAD relaxed them, and then, with every mass set to 25 u, melted the middle of the stack at 5000 K, held it at 3200 K for 4.5 ps, cooled it to 1400 K in 9 ps and then to 100 K, and relaxed it. r²SCAN at 500 eV (PAW, Γ point, dipole correction) then relaxed it for up to 12 steps, towards 0.12 eV/Å. Atoms tagged 0 stayed where the potentials put them, and those tagged 2 moved as one body. The undoped stacks' and crystalline oxides' values were calculated beforehand in the DFT code, with the same PAW files. A threshold shift is the vacuum step of a blank, which is the same stack with a layer of HfO₂, less this stack's.", "check_against_measurements": "This method missed its check: for six elements, differences between mean shifts were 0.32 V off, where 0.25 was allowed and predicting no change gives 0.44. That supports a large change's direction, and not its size. The other quantities are unchecked. No measured shift was compared for Be. No measured shift was compared for U.", "limits": "There is no silicon channel, gate metal or fixed charge, and the layer was put at the interface by hand. The potentials have no explicit long-range electrostatics. PET-MAD's energies favour large dipoles more than r²SCAN's do, so it probably exaggerates differences between layers. The slab's free faces can set its gap. The melt's height is fixed by an assumed volume for each oxide, which the added thickness mostly repeats.", "note": "This is one small glass. Its step scatters from glass to glass by 0.6 to 1.2 V, depending on the layer, so only the mean of many is a prediction. A state's shares are as the DFT code divides it among the atoms, and another division would give other shares.", "zero_of_the_shifts": "The blank only adds HfO₂ to HfO₂, which should shift nothing, yet its vacuum step lies 0.26 ± 0.05 V from that of the stack with no layer, for an unknown cause. So the zero of these shifts is unsure by about that much, and those from the blank were mostly more negative than the measured ones. This layer's mean shift is negative from the blank and positive from the stack with no layer, so the calculation doesn't show which way it moves a threshold.", "threshold_shift_of_all_cells_V": {"mean": -0.044, "standard_error": 0.062, "cells": 123, "mean_from_the_stack_with_no_layer": 0.228}, "left_out_of_the_mean_because": "the gap was under 0.2 eV", "r2SCAN": {"vacuum_step_hafnia_less_silica_eV": -0.383, "slab_gap_eV": 0.036, "highest_filled_state_shares": {"O": 0.94, "Si": 0.06, "Hf": 0.0, "U": 0.0, "Be": 0.0}, "lowest_empty_state_shares": {"O": 0.08, "Si": 0.0, "Hf": 0.0, "U": 0.91, "Be": 0.0}, "threshold_shift_V": -0.164, "largest_force_left_eV_per_angstrom": 0.085, "dopants": {"Be": {"effective_coordination_number": 2.96, "oxygen_bond_angstrom": 1.548, "share_of_its_oxygens_on_Si": 0.33, "share_of_its_oxygens_on_Hf": 0.67}, "U": {"effective_coordination_number": 3.78, "oxygen_bond_angstrom": 1.965, "share_of_its_oxygens_on_Si": 0.25, "share_of_its_oxygens_on_Hf": 0.42}}, "Si_O_Si_bridges": 41, "oxygens_on_one_Si": 13, "O_O_bonds": 0}, "structure_from_the_learned_potentials": {"cell_angstrom": [10.5, 10.5, 30.0], "elements": "O O Si Si O O O O O Si O O O Si Si Si O O Si O Si O O Si O Si O Si O O O O O O O Si Si O Si O Si Si Si O O O Si Si O Si O O O O Si O O Si O O O O O O Si O O O O O Si O Hf O O O O Hf Hf Hf O O O O O Hf O Hf O Hf O O O O Hf Hf O O Hf O O O Hf Hf Hf O O O O Hf O O Hf O O Hf Hf O O O O O O O O Hf O Hf O O O O Hf O O O Hf Hf O Hf O O Hf O U O U O O O O O Be O O U O O O O O U O O Be O U O O O U O", "tags": "0101110001010011111010110011101101100000001000010100000110111011010100112212122211112121211122221212111212221122211211221221111211121221222112121111111111111111111111111111", "positions_angstrom": [[4.548, 9.423, 6.375], [9.065, 3.804, 11.824], [1.286, 8.733, 8.984], [0.455, 2.146, 9.984], [1.541, 5.558, 14.797], [1.272, 7.356, 12.456], [8.358, 1.677, 8.545], [8.595, 7.397, 7.838], [8.01, 4.345, 7.65], [4.445, 6.891, 10.311], [7.079, 8.586, 5.885], [1.668, 2.632, 10.899], [4.397, 6.359, 8.762], [4.321, 5.8, 7.265], [4.255, 9.7, 11.374], [9.079, 2.182, 12.211], [8.863, 8.565, 10.252], [5.63, 4.021, 13.0], [9.221, 3.888, 16.859], [0.946, 1.65, 8.527], [9.315, 7.397, 9.33], [2.76, 8.645, 8.296], [5.983, 1.415, 9.794], [2.895, 3.179, 11.836], [8.089, 6.135, 5.659], [7.242, 4.876, 6.306], [5.303, 0.044, 12.322], [4.374, 1.686, 9.789], [3.59, 1.317, 16.117], [6.336, 0.711, 5.403], [4.844, 8.466, 10.486], [3.107, 9.18, 12.352], [6.229, 2.314, 7.442], [6.661, 6.225, 13.941], [0.591, 5.275, 11.038], [0.662, 1.818, 6.916], [0.393, 9.435, 6.309], [3.767, 2.085, 8.377], [6.037, 2.273, 5.845], [2.039, 2.406, 6.34], [8.977, 3.139, 8.114], [6.831, 1.205, 8.443], [1.501, 8.97, 12.083], [0.237, 0.528, 6.01], [6.647, 10.227, 7.822], [4.456, 2.57, 5.704], [3.451, 2.866, 6.96], [9.648, 4.772, 10.684], [1.895, 8.942, 5.867], [1.839, 6.045, 11.682], [9.952, 2.892, 6.831], [6.951, 3.549, 5.333], [3.434, 4.455, 7.242], [9.718, 8.455, 5.716], [8.378, 7.651, 6.251], [4.215, 2.937, 10.834], [2.617, 4.696, 12.253], [3.227, 8.516, 6.722], [0.658, 9.944, 12.979], [3.69, 0.349, 10.339], [9.853, 1.471, 10.92], [3.613, 6.975, 6.395], [4.116, 6.114, 13.786], [5.373, 6.095, 11.402], [6.135, 9.835, 6.325], [8.818, 5.881, 9.932], [0.512, 7.299, 9.16], [9.98, 3.554, 9.423], [0.296, 9.447, 7.922], [5.799, 5.492, 6.699], [5.476, 5.683, 12.993], [1.362, 9.351, 10.474], [1.429, 0.157, 23.137], [5.264, 8.911, 22.658], [7.442, 7.25, 17.184], [0.06, 0.16, 24.61], [1.163, 7.137, 21.023], [9.266, 1.906, 24.237], [1.428, 7.157, 23.136], [9.266, 8.905, 24.24], [2.071, 6.819, 17.215], [3.793, 5.433, 18.985], [0.848, 0.649, 15.357], [5.995, 0.594, 17.148], [5.309, 7.16, 24.616], [6.787, 5.905, 15.915], [8.12, 0.156, 24.666], [5.159, 5.441, 20.512], [2.541, 1.907, 22.853], [10.355, 5.316, 20.528], [9.198, 3.714, 20.856], [6.281, 1.902, 14.885], [0.061, 7.16, 24.61], [8.12, 3.657, 24.664], [4.013, 8.905, 24.241], [6.677, 7.157, 23.142], [3.952, 3.662, 20.778], [0.013, 5.412, 22.653], [10.346, 8.777, 20.486], [7.789, 1.907, 22.854], [8.46, 4.878, 15.866], [5.75, 9.157, 15.438], [7.731, 3.501, 19.446], [1.428, 3.657, 23.136], [4.953, 9.01, 20.562], [8.12, 7.156, 24.667], [5.309, 0.159, 24.615], [7.789, 5.408, 22.853], [0.664, 0.129, 20.9], [4.958, 1.878, 20.523], [7.791, 8.906, 22.854], [5.309, 3.659, 24.616], [4.013, 5.406, 24.242], [4.753, 6.801, 16.389], [1.263, 3.589, 21.005], [4.013, 1.906, 24.243], [1.564, 2.045, 16.764], [6.418, 7.237, 20.99], [0.014, 8.911, 22.654], [5.263, 5.412, 22.659], [6.746, 5.416, 19.194], [0.06, 3.658, 24.608], [2.868, 3.658, 24.664], [2.853, 3.634, 17.046], [3.938, 0.164, 20.724], [10.458, 1.978, 20.469], [6.462, 3.652, 21.071], [6.678, 0.156, 23.143], [6.517, 0.223, 20.936], [9.208, 6.899, 20.182], [7.493, 1.829, 12.266], [2.868, 0.156, 24.665], [2.396, 7.047, 19.253], [0.013, 1.912, 22.651], [2.542, 8.907, 22.85], [0.973, 2.388, 18.739], [9.265, 5.407, 24.238], [6.677, 3.657, 23.142], [5.262, 1.912, 22.658], [2.575, 3.747, 19.253], [8.04, 10.149, 14.588], [2.868, 7.156, 24.663], [7.511, 7.426, 19.167], [2.541, 5.407, 22.852], [5.567, 1.989, 12.959], [1.249, 5.346, 19.135], [2.999, 6.27, 15.568], [2.89, 6.677, 10.657], [0.086, 8.099, 15.629], [9.781, 1.75, 13.567], [3.4, 2.282, 13.084], [5.654, 4.213, 16.457], [0.309, 0.599, 13.882], [1.71, 0.12, 17.666], [6.069, 2.514, 18.866], [4.899, 2.429, 17.026], [0.04, 3.218, 16.263], [3.706, 2.016, 18.8], [8.131, 2.582, 17.098], [9.253, 4.458, 18.391], [8.6, 1.515, 19.773], [0.931, 9.284, 16.639], [8.529, 9.304, 19.824], [3.89, 7.276, 20.663], [7.84, 0.179, 20.086], [2.982, 8.731, 15.795], [8.031, 0.841, 15.926], [0.821, 8.423, 18.807], [6.048, 8.833, 18.858], [9.296, 10.4, 17.057], [4.774, 9.094, 16.93], [3.613, 8.775, 18.462]]}, "structure_after_r2SCAN": {"cell_angstrom": [10.5, 10.5, 30.0], "elements": "O O Si Si O O O O O Si O O O Si Si Si O O Si O Si O O Si O Si O Si O O O O O O O Si Si O Si O Si Si Si O O O Si Si O Si O O O O Si O O Si O O O O O O Si O O O O O Si O Hf O O O O Hf Hf Hf O O O O O Hf O Hf O Hf O O O O Hf Hf O O Hf O O O Hf Hf Hf O O O O Hf O O Hf O O Hf Hf O O O O O O O O Hf O Hf O O O O Hf O O O Hf Hf O Hf O O Hf O U O U O O O O O Be O O U O O O O O U O O Be O U O O O U O", "tags": "0101110001010011111010110011101101100000001000010100000110111011010100112212122211112121211122221212111212221122211211221221111211121221222112121111111111111111111111111111", "positions_angstrom": [[4.548, 9.423, 6.375], [9.085, 3.818, 11.801], [1.286, 8.733, 8.984], [0.452, 2.152, 9.977], [1.762, 5.612, 14.719], [1.24, 7.377, 12.411], [8.358, 1.677, 8.545], [8.595, 7.397, 7.838], [8.01, 4.345, 7.65], [4.466, 6.896, 10.296], [7.079, 8.586, 5.885], [1.661, 2.629, 10.896], [4.397, 6.359, 8.762], [4.321, 5.8, 7.265], [4.247, 9.699, 11.361], [9.028, 2.194, 12.145], [8.904, 8.62, 10.223], [5.666, 4.023, 12.906], [9.47, 3.954, 16.632], [0.946, 1.65, 8.527], [9.318, 7.422, 9.328], [2.76, 8.645, 8.296], [5.97, 1.414, 9.782], [2.881, 3.187, 11.829], [8.089, 6.135, 5.659], [7.242, 4.876, 6.306], [5.314, 0.054, 12.278], [4.366, 1.672, 9.781], [3.806, 1.327, 15.853], [6.336, 0.711, 5.403], [4.848, 8.473, 10.48], [3.091, 9.196, 12.337], [6.229, 2.314, 7.442], [6.801, 6.228, 13.779], [0.619, 5.283, 11.002], [0.662, 1.818, 6.916], [0.393, 9.435, 6.309], [3.767, 2.085, 8.377], [6.037, 2.273, 5.845], [2.039, 2.406, 6.34], [8.977, 3.139, 8.114], [6.831, 1.205, 8.443], [1.487, 8.98, 12.054], [0.237, 0.528, 6.01], [6.647, 10.227, 7.822], [4.456, 2.57, 5.704], [3.451, 2.866, 6.96], [9.669, 4.796, 10.67], [1.895, 8.942, 5.867], [1.848, 6.059, 11.688], [9.952, 2.892, 6.831], [6.951, 3.549, 5.333], [3.434, 4.455, 7.242], [9.718, 8.455, 5.716], [8.378, 7.651, 6.251], [4.207, 2.917, 10.837], [2.612, 4.699, 12.245], [3.227, 8.516, 6.722], [0.633, 9.982, 12.906], [3.675, 0.338, 10.317], [9.848, 1.471, 10.9], [3.613, 6.975, 6.395], [4.223, 6.139, 13.673], [5.453, 6.076, 11.304], [6.135, 9.835, 6.325], [8.83, 5.909, 9.94], [0.512, 7.299, 9.16], [9.986, 3.563, 9.412], [0.296, 9.447, 7.922], [5.799, 5.492, 6.699], [5.57, 5.702, 12.896], [1.369, 9.374, 10.452], [1.572, 0.221, 22.876], [5.407, 8.975, 22.397], [7.719, 7.293, 16.951], [0.203, 0.225, 24.349], [1.301, 7.205, 20.77], [9.409, 1.97, 23.977], [1.571, 7.221, 22.875], [9.409, 8.969, 23.979], [2.13, 6.947, 17.019], [3.939, 5.513, 18.714], [0.828, 0.73, 15.226], [6.274, 0.617, 16.877], [5.452, 7.224, 24.355], [7.002, 5.938, 15.749], [8.264, 0.22, 24.405], [5.313, 5.511, 20.25], [2.684, 1.971, 22.593], [10.509, 5.379, 20.278], [9.349, 3.776, 20.612], [6.445, 1.951, 14.701], [0.204, 7.224, 24.35], [8.263, 3.721, 24.404], [4.156, 8.969, 23.98], [6.82, 7.221, 22.881], [4.111, 3.716, 20.498], [0.156, 5.477, 22.392], [10.466, 8.848, 20.265], [7.932, 1.971, 22.593], [8.657, 4.887, 15.626], [5.77, 9.196, 15.159], [7.908, 3.576, 19.206], [1.571, 3.721, 22.876], [5.087, 9.053, 20.29], [8.263, 7.22, 24.406], [5.452, 0.223, 24.354], [7.932, 5.472, 22.592], [0.808, 0.194, 20.649], [5.116, 1.914, 20.284], [7.934, 8.97, 22.593], [5.452, 3.723, 24.355], [4.156, 5.47, 23.981], [4.987, 6.832, 16.308], [1.415, 3.645, 20.731], [4.157, 1.97, 23.982], [1.777, 2.056, 16.554], [6.563, 7.303, 20.716], [0.157, 8.975, 22.393], [5.406, 5.476, 22.398], [6.896, 5.472, 18.922], [0.203, 3.722, 24.348], [3.011, 3.722, 24.404], [3.078, 3.703, 16.764], [4.088, 0.226, 20.465], [10.618, 2.029, 20.22], [6.613, 3.71, 20.797], [6.821, 0.22, 22.882], [6.658, 0.3, 20.651], [9.365, 6.962, 19.937], [7.445, 1.862, 12.091], [3.012, 0.22, 24.404], [2.536, 7.133, 19.05], [0.156, 1.976, 22.391], [2.685, 8.971, 22.589], [1.168, 2.402, 18.482], [9.408, 5.471, 23.978], [6.82, 3.721, 22.881], [5.405, 1.976, 22.397], [2.736, 3.826, 19.011], [8.263, 10.036, 14.596], [3.011, 7.221, 24.403], [7.686, 7.498, 18.922], [2.684, 5.471, 22.591], [5.563, 2.004, 12.91], [1.418, 5.41, 18.896], [3.236, 6.158, 15.562], [2.923, 6.685, 10.683], [0.142, 8.149, 15.433], [9.656, 1.732, 13.537], [3.391, 2.299, 13.08], [5.862, 4.25, 16.233], [0.268, 0.624, 13.788], [2.008, 0.09, 17.352], [6.256, 2.54, 18.595], [5.125, 2.442, 16.8], [0.315, 3.328, 16.057], [3.873, 2.058, 18.504], [8.417, 2.614, 16.882], [9.442, 4.539, 18.156], [8.761, 1.575, 19.526], [1.09, 9.246, 16.437], [8.654, 9.366, 19.602], [4.035, 7.313, 20.457], [7.983, 0.25, 19.814], [3.159, 8.632, 15.554], [8.332, 0.867, 15.772], [0.967, 8.534, 18.604], [6.195, 8.871, 18.566], [9.489, 10.351, 16.96], [4.882, 9.144, 16.697], [3.768, 8.811, 18.29]]}, "run_times": ["melt and quench of 2 cells with the learned potential PET-MAD, 64 runs (172 atoms): 2,895 to 4,950 s each on 4 vCPUs (AMD EPYC, Intel Xeon).", "r²SCAN relaxation, 128 runs (172 atoms): 465 to 4,455 s each on 16 vCPUs (AMD EPYC, Intel Xeon).", "HSE06 single point, 4 runs (172 atoms): 569 to 924 s each on 16 vCPUs (AMD EPYC)."]}